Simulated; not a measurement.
{"formula": "AgInF4", "space_group": "P2_1/c", "property": "elastic stiffness", "method": {"name": "r²SCAN, from the stresses under strains of about 1% with the atoms relaxed, at 0 K", "program": "dft", "known_error": "In our tests of r²SCAN on semiconductors and insulators without moments, the bulk modulus was typically 6% from the measured one (167 crystals), and the shear modulus 4%, mostly too high (57)."}, "notes": ["The constants are the independent ones, in Voigt's notation, with x along a and y in the plane of a and b.", "The first three moduli are a polycrystal's, as Hill's means of Reuss's and Voigt's bounds, and they give the sound speeds and the Debye temperature. The hydrostatic bulk modulus is a single crystal's, in the limit of zero pressure. The minimum conductivity is Cahill's estimate of what vibrations alone would carry in the same solid fully disordered, at high temperature, and isn't the crystal's.", "An elastically stable crystal can still have unstable vibrations.", "The remaining notes are on the crystal's structure and ground state.", "r²SCAN puts Cu's and Ag's filled d levels too high, so such a compound's gap is typically 1 to 2 eV too narrow, and can close."], "caution": "Some of these results are doubtful; see the notes after them.", "values": {"bulk_modulus_GPa": 50.8, "shear_modulus_GPa": 18.3, "young_modulus_GPa": 49.1, "poisson_ratio": 0.34, "elastically_stable": true, "elastic_constants_GPa": {"C11": 64.3, "C12": 47.6, "C13": 40.8, "C22": 79.5, "C23": 54.5, "C33": 88.0, "C44": 38.1, "C55": 12.5, "C66": 28.2, "C15": 9.9, "C25": 7.9, "C35": 16.6, "C46": -8.3}, "density_g_per_cm3": 5.65, "hydrostatic_bulk_modulus_GPa": 44.0, "bulk_modulus_bounds_GPa": [44.0, 57.5], "shear_modulus_bounds_GPa": [15.0, 21.7], "universal_anisotropy_index": 2.5, "bulk_over_shear_modulus": 2.77, "young_moduli_along_x_y_z_GPa": [33.3, 33.5, 39.6], "linear_compressibilities_along_x_y_z_per_TPa": [12.4, 1.09, 9.24], "longitudinal_sound_speed_km_per_s": 3.65, "transverse_sound_speed_km_per_s": 1.8, "mean_sound_speed_km_per_s": 2.02, "debye_temperature_K": 246, "minimum_lattice_thermal_conductivity_W_per_m_K": 0.67}, "structure": {"cell": {"a": 5.882, "b": 5.336, "c": 5.649, "beta": 97.83}, "sites": [["Ag", "2a", 0, 0, 0], ["In", "2d", 0.5, 0, 0.5], ["F", "4e", 0.1866, 0.1479, 0.3856], ["F", "4e", 0.384, 0.6804, 0.2945]], "relaxed_in": "r²SCAN", "starting_structure": "a calculated one from the Open Quantum Materials Database"}, "ground_state": {"method": "r²SCAN", "program": "dft", "energy_above_hull_meV_per_atom": 18, "magnetic_order": "none"}, "notes_on_the_results": {"notes": ["The crystal is so anisotropic that its polycrystal's shear modulus, and what follows from that, is only a rough guide."]}, "run_times": {"this_property": ["r²SCAN relaxation in a fixed cell for the elastic constants, 9 runs (12 atoms, 120 k-points): from 9 s to 15 s (both of those: 4 steps) on 16 vCPUs (AMD EPYC), summing to 1.8 min."]}}